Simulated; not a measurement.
{"formula": "Hf3SnC2", "space_group": "P6_3/mmc", "property": "band gap", "method": {"name": "HSE06, without phonons or spin–orbit coupling", "program": "dft", "known_error": "In our tests HSE06 closed several narrow gaps, of up to 0.3 eV, and an optical one of 0.75 eV. A zero can also be false where the real crystal has a lower symmetry."}, "values": {"band_gap_eV": 0.0, "band_gap_with_spin_orbit_eV": null}, "structure": {"cell": {"a": 3.325, "c": 19.699}, "sites": [["Hf", "2a", 0, 0, 0], ["Hf", "4f", "1/3", "2/3", 0.1282], ["Sn", "2b", 0, 0, 0.25], ["C", "4f", "1/3", "2/3", 0.5697]], "relaxed_in": "r²SCAN", "starting_structure": "a calculated one from the Open Quantum Materials Database"}, "ground_state": {"method": "r²SCAN", "program": "dft", "energy_above_hull_meV_per_atom": 0, "band_gap_eV": 0.0, "band_gap_with_spin_orbit_eV": 0.0, "magnetic_order": "none"}, "notes_on_the_results": {"notes": ["HSE06 with spin–orbit coupling wasn't run, since so plain a metal would have no gap with it either."]}, "run_times": {"this_property": ["HSE06 single point with band energies (12 atoms, 128 k-points, bands at 5 k-points): 56 s on 16 vCPUs (AMD EPYC)."]}}